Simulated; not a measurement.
{"property": "adsorption energy", "adsorbate": "Hf(NEtMe)4", "adsorbate_name": "tetrakis(ethylmethylamido)hafnium", "adsorbate_formula": "C12H32HfN4", "surface": "bare W(110)", "series": ["Adsorption of compounds of Hf on bare W(110), changing the ligands", "Adsorption of Hf(NEtMe)4 on the close-packed faces of bare metals, changing the metal", "Adsorption of Hf(NEtMe)4 on the metals, nitrides and oxides that meet in selective deposition, changing the surface"], "definition": "The energy of the slab with one adsorbate, less those of the relaxed clean slab and the free adsorbate, so that a negative one means binding. It has no zero-point, thermal or spin–orbit term.", "method": "Plane-wave PAW DFT, with a dipole correction and Gaussian smearing of 0.2 eV, extrapolated to none. r²SCAN+rVV10 relaxed the slabs at a cutoff of 570 eV with a shifted 2×2 mesh, and their energies are single points with a shifted 3×3 mesh. rev-vdW-DF2 and vdW-DF2 each relaxed the lowest structure and its references again, with no search of its own (so a looser form may be lower in it) and with the slab scaled to its own lattice, at 510 eV (570 for vdW-DF2). The free adsorbate is in a box, at Γ with 0.01 eV of smearing, relaxed from a conformer that the learned potential OrbMol chose. The DFT code's cutoffs are the middle of a smooth edge, and its single points have its search for lower electronic states. The slab's runs have no spin.", "slab": "The slab was cut from the bulk crystal, with 4 atomic layers. The lowest 2 are held at the bulk's places. Its pattern was then repeated in a wider cell. Its cell has 84 W, and one adsorbate on one side, which is 0.67 per nm².", "search": "The learned potential PET-MAD with D3 and another learned potential proposed poses from 240 starts and 48 further moves. DFT took a few steps in 7 trials, and went on to relax 2. The search was for the whole molecule, and didn't look for its reactions, whose products may lie much lower. Starts were put in contact, so a barrier may lie between the gas and a structure here.", "known_errors": "Against 16 measured energies of NH₃ and small organic molecules on Cu, Ag, Au and Pt, r²SCAN+rVV10 failed our check. It missed them by 0.22 eV on average (31% of their mean), always binding too strongly, and changes between like cases by 0.22 eV (42%). The other methods' errors in the energies were 11% in rev-vdW-DF2, 34% in vdW-DF2 and 55% in RPBE (4 cases). None of those adsorbates had Hf. Against the RPA on its own structures, on Cu, Ru, Mo and TiN, r²SCAN+rVV10 bound molecules more strongly by 0.42 eV on average (44%, in 38 cases), and atoms and radicals by 0.45 eV (12%, in 17). rev-vdW-DF2 did so by 21% and 13%. In 70 random cases, two searches that were at least as thorough as this one differed by over 0.05 eV in five (by up to 1.2 eV, or about 50%), and in a sixth only one of them found a minimum with the molecule whole. So a lower structure is missed in a few per cent or more. In 25 cases, 1.3 to 2 times the area moved the energy by 0.02 eV on average (1%), and 0.19 at most. On ten metallic faces two more held layers moved CO's and O's energies by 0.06 eV on average (2%), and by 0.13 at most.", "adsorption_energy_eV": {"r²SCAN+rVV10": -3.9, "rev-vdW-DF2": -3.39, "vdW-DF2": -1.68}, "agreement": "The 3 functionals agree on the sign. They span 2.22 eV, or 57% of r²SCAN+rVV10's value.", "log10_of_the_desorption_rate_per_s": {"about": "Only an estimate, which takes the binding energy for the barrier. Its prefactor of 1e16 per second is assumed, and could be off by two or three powers of ten. Each 0.1 eV of error in the energy is about another, and r²SCAN+rVV10 mostly binds too strongly, so the true rate is probably higher, and may lie outside the range. A reaction may come first.", "150 °C": {"r²SCAN+rVV10": -30, "range_over_the_functionals": [-30, -4]}, "300 °C": {"r²SCAN+rVV10": -18, "range_over_the_functionals": [-18, 1]}}, "in_r²SCAN+rVV10": {"geometry": {"about": "A bond here is a distance within 0.4 Å of the sum of two covalent radii, or 0.3 Å with H.", "binding": "3 of its N are each bonded to 1 W of the surface; 1 of its H is bonded to 1 W of the surface; 1 of its C is bonded to 1 W of the surface.", "bonds_to_the_surface": {"adsorbate N (which had bonds to 2 C and 1 Hf) to surface W": {"ang": [2.28, 2.35, 2.36], "bond_index_ICOBI": [0.41, 0.35, 0.36]}, "adsorbate H (which had bonds to 1 C) to surface W": {"ang": [2.11], "bond_index_ICOBI": [0.07]}, "adsorbate C (which had bonds to 1 C, 2 H and 1 N) to surface W": {"ang": [2.73], "bond_index_ICOBI": [0.08]}}, "height_of_its_lowest_N_over_the_outermost_W_ang": 2.37, "its_most_changed_bonds_free_and_adsorbed_ang": {"Hf–N": [[2.032, 2.167], [2.047, 2.168], [2.05, 2.15], [2.038, 2.083]], "C–N": [[1.45, 1.49], [1.452, 1.484], [1.448, 1.467], [1.451, 1.47]], "C–H": [[1.104, 1.139], [1.102, 1.121], [1.091, 1.109], [1.1, 1.085]]}, "largest_move_in_the_slab_but_for_H_ang": {"W": 0.19}, "shortest_distance_to_its_periodic_images_ang": 4.22}, "parts_of_the_energy_eV": {"straining_the_slab": 0.51, "straining_the_adsorbate": 1.81, "between_its_periodic_images_without_the_slab": -0.02, "joining_the_two_in_those_shapes": -6.2}, "rVV10's_term_within_the_whole_eV": -1.64, "bader_charges_e": {"net_on_the_adsorbate's_atoms": -0.35, "at_its_closest_bonds_before_and_after": {"adsorbate N (which had bonds to 2 C and 1 Hf)": [-1.27, -1.24], "adsorbate H (which had bonds to 1 C)": [-0.03, -0.06], "adsorbate C (which had bonds to 1 C, 2 H and 1 N)": [0.43, 0.3], "surface W": [-0.06, 0.2]}}, "dipole_of_the_free_adsorbate_debye": 0.35, "work_function_clean_and_covered_eV": [4.99, 3.27], "d_band_centre_of_the_clean_site_from_the_fermi_level_eV": {"W": 0.01}, "other_relaxed_structures": [{"binding": "Its Hf is bonded to 1 W of the surface; 3 of its N are each bonded to 1 W of the surface; 2 of its H are each bonded to 1 W of the surface. Within the adsorbate 1 Hf–H bond formed.", "closest_bonds": ["adsorbate Hf (which had bonds to 4 N) to surface W, 2.98 Å", "adsorbate N (which had bonds to 2 C and 1 Hf) to surface W, 2.31 Å"], "energy_from_the_same_zero_eV": -3.59}], "structure": {"about": "In Å, from the slab's nearest atom, with z along the outward normal.", "cell_ang": [[12.938, 0.0, 0.0], [-5.986, 11.47, 0.0], [0.0, 0.0, 31.0]], "adsorbate": ["Hf -3.28 -2.42 2.70", "C -4.08 -0.54 6.52", "C -2.92 -1.23 5.80", "N -3.30 -2.17 4.77", "C -3.87 -3.37 5.36", "H -4.65 0.09 5.82", "H -4.78 -1.26 6.96", "H -3.71 0.09 7.32", "H -2.30 -1.74 6.56", "H -2.29 -0.46 5.36", "H -4.12 -4.12 4.60", "H -3.16 -3.86 6.05", "H -4.80 -3.19 5.92", "C -0.12 -0.38 4.00", "C -0.68 -0.53 2.59", "N -2.13 -0.62 2.38", "C -2.73 0.64 2.83", "H -0.38 -1.23 4.62", "H -0.43 0.54 4.49", "H 0.97 -0.34 3.91", "H -0.31 0.40 2.05", "H -0.20 -1.41 2.14", "H -2.50 0.86 3.88", "H -3.81 0.63 2.71", "H -2.32 1.50 2.26", "C -0.57 -4.25 4.50", "C -0.77 -4.19 2.99", "N -2.17 -4.25 2.49", "C -2.74 -5.53 2.91", "H -0.84 -5.21 4.92", "H -1.14 -3.47 5.00", "H 0.49 -4.09 4.70", "H -0.30 -3.29 2.60", "H -0.22 -5.03 2.52", "H -3.79 -5.62 2.62", "H -2.66 -5.68 4.00", "H -2.20 -6.38 2.45", "C -7.45 -0.85 3.15", "C -5.94 -1.00 3.08", "N -5.43 -2.25 2.44", "C -6.18 -3.39 2.99", "H -7.71 0.19 3.38", "H -7.90 -1.50 3.90", "H -7.96 -1.12 2.20", "H -5.53 -0.95 4.09", "H -5.54 -0.15 2.51", "H -7.19 -3.46 2.56", "H -6.29 -3.29 4.08", "H -5.69 -4.33 2.76"], "nearest_atoms_of_the_slab": ["W 0.00 0.00 0.00", "W -5.09 -2.19 0.19", "W -7.77 -0.57 -0.01", "W -2.74 1.65 -0.01", "W -2.55 -1.11 0.12", "W -2.31 -3.87 0.16", "W -2.15 -6.61 -0.02", "W 0.19 -2.78 -0.05", "W -7.59 -3.32 -0.03", "W 0.37 -5.50 -0.02", "W -5.27 0.54 -0.04", "W -4.86 -4.93 -0.03", "W -0.22 2.73 0.00", "W -10.27 -1.67 -0.03", "W -4.67 -7.68 -0.01", "W 2.49 1.08 0.00", "W -7.38 -6.04 0.00", "W -2.92 4.36 0.01", "W -1.97 -9.32 0.00"]}}, "as_the_other_functionals_relaxed_it": {"rev-vdW-DF2": {"lattice_longer_by_percent": 0.3, "binding": "Its Hf is bonded to 1 W of the surface; 3 of its N are each bonded to 1 W of the surface; 1 of its H is bonded to 1 W of the surface.", "bond_from_its_Hf_to_W_ang": 2.99}, "vdW-DF2": {"lattice_longer_by_percent": 2.7, "binding": "Its Hf is bonded to 1 W of the surface; 2 of its N are each bonded to 1 W of the surface.", "bond_from_its_Hf_to_W_ang": 3.3}}, "orbital_levels_from_the_vacuum_eV": {"about": "An empty level within 1.2 eV of the vacuum is left out.", "r²SCAN+rVV10": {"free_adsorbate": {"highest_filled": -4.68}}}, "runs_below": "They are those on the slab with its adsorbate, and any that ran out of memory. The references' had like inputs, and are left out with their warnings. The first steps were stopped after six on purpose, which the DFT code can call a failure.", "run_times": ["relaxations with a learned potential, and not DFT (133 atoms): 67 s on one shared H100.", "search for poses with the learned potential PET-MAD-S 1.6.0 and D3 (133 atoms): 1,723 s on 16 vCPUs (Intel Xeon).", "r²SCAN+rVV10 first steps from several poses in the DFT code, 2 runs (133 atoms): 1,403 to 1,799 s each on 8 vCPUs (AMD EPYC).", "r²SCAN+rVV10 relaxation, 2 runs (133 atoms): 839 to 1,047 s each on 8 vCPUs (AMD EPYC, Intel Xeon).", "run in the DFT code that needed more memory: 676 s on 16 vCPUs (AMD EPYC).", "r²SCAN+rVV10 single point (133 atoms): 401 s on 32 vCPUs (AMD EPYC).", "r²SCAN+rVV10 single point (133 atoms): 452 s on 16 vCPUs (AMD EPYC).", "rev-vdW-DF2 relaxation (133 atoms): 427 s on 8 vCPUs (AMD EPYC).", "rev-vdW-DF2 single point (133 atoms): 108 s on 16 vCPUs (AMD EPYC).", "run in the DFT code that needed more memory: 105 s on 8 vCPUs (AMD EPYC).", "vdW-DF2 relaxation (133 atoms): 371 s on 16 vCPUs (AMD EPYC).", "vdW-DF2 single point (133 atoms): 123 s on 16 vCPUs (AMD EPYC)."]}